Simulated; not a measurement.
{"formula": "Na2PdC2", "space_group": "P-3m1", "property": "elastic stiffness", "method": {"name": "r²SCAN, from the stresses under strains of about 1% with the atoms relaxed, at 0 K", "program": "dft", "known_error": "In our tests of r²SCAN on semiconductors and insulators without moments, the bulk modulus was typically 6% from the measured one (167 crystals), and the shear modulus 4%, mostly too high (57)."}, "notes": ["The constants are the independent ones, in Voigt's notation, with x along a and y in the plane of a and b.", "The first three moduli are a polycrystal's, as Hill's means of Reuss's and Voigt's bounds, and they give the sound speeds and the Debye temperature. The hydrostatic bulk modulus is a single crystal's, in the limit of zero pressure. The minimum conductivity is Cahill's estimate of what vibrations alone would carry in the same solid fully disordered, at high temperature, and isn't the crystal's.", "An elastically stable crystal can still have unstable vibrations.", "The remaining notes are on the crystal's structure and ground state.", "In an intermetallic compound, boride, carbide or silicide of a transition metal, the gap in r²SCAN can be too wide as well as too narrow."], "caution": "Some of these results are doubtful; see the notes after them.", "values": {"bulk_modulus_GPa": 49.5, "shear_modulus_GPa": 21.4, "young_modulus_GPa": 56.0, "poisson_ratio": 0.31, "elastically_stable": true, "elastic_constants_GPa": {"C11": 50.2, "C12": 22.0, "C13": 17.2, "C33": 361, "C44": 9.2, "C14": -6.4}, "density_g_per_cm3": 3.27, "hydrostatic_bulk_modulus_GPa": 35.1, "bulk_modulus_bounds_GPa": [35.1, 63.8], "shear_modulus_bounds_GPa": [9.2, 33.5], "universal_anisotropy_index": 14, "bulk_over_shear_modulus": 2.32, "young_moduli_along_x_y_z_GPa": [30.3, 30.3, 353], "linear_compressibilities_along_x_y_z_per_TPa": [13.5, 13.5, 1.48], "longitudinal_sound_speed_km_per_s": 4.88, "transverse_sound_speed_km_per_s": 2.55, "mean_sound_speed_km_per_s": 2.86, "debye_temperature_K": 325, "minimum_lattice_thermal_conductivity_W_per_m_K": 0.81}, "structure": {"cell": {"a": 4.44, "c": 5.245}, "sites": [["Na", "2d", "1/3", "2/3", 0.2812], ["Pd", "1a", 0, 0, 0], ["C", "2c", 0, 0, 0.3799]], "relaxed_in": "r²SCAN", "starting_structure": "a calculated one from the Materials Project"}, "ground_state": {"method": "r²SCAN", "program": "dft", "energy_above_hull_meV_per_atom": 23, "magnetic_order": "none"}, "notes_on_the_results": {"notes": ["The crystal is so anisotropic that its polycrystal's moduli are only a rough guide."]}, "run_times": {"this_property": ["r²SCAN relaxation in a fixed cell for the elastic constants, 4 runs (5 atoms, 288 k-points): from 15 s (3 steps) to 26 s (4 steps) on 4 vCPUs (AMD EPYC), summing to 78 s."]}}